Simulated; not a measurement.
{"formula": "Cs2Ag2ZrSe4", "space_group": "C222", "property": "electric field gradients and quadrupole couplings", "method": {"name": "r²SCAN+rVV10", "program": "dft", "known_error": "In our tests on 74 crystals, 83 quadrupole couplings of various elements lay typically 10% from the measured ones, and within 25% four times in five, though small ones can be far off."}, "notes": ["The gradients are for atoms at rest. Vzz is the tensor's principal value of largest size. A coupling is the size of eQVzz/h, for the isotope's tabulated quadrupole moment Q (Stone, IAEA, INDC(NDS)-0833, 2021). A site's number counts its element's sites in the structure's order.", "The remaining notes are on the crystal's structure and ground state.", "r²SCAN+rVV10 puts Cu's and Ag's filled d levels too high, so such a compound's gap is typically 0.6 to 1.1 eV too narrow, and can close."], "values": {"sites": {"Cs": {"Vzz_1e21_V_per_m2": -3.49, "asymmetry": 0.53, "Vzz_axis": "at 27° to its shortest bond (to Se)", "isotope": "133Cs", "quadrupole_coupling_size_MHz": 0.29, "highest_NQR_line_MHz": 0.06}, "Ag1": {"Vzz_1e21_V_per_m2": -3.0, "asymmetry": 0.7}, "Ag2": {"Vzz_1e21_V_per_m2": -3.05, "asymmetry": 0.75}, "Zr": {"Vzz_1e21_V_per_m2": 0.136, "asymmetry": 0.74, "isotope": "91Zr", "quadrupole_coupling_size_MHz": 0.578, "highest_NQR_line_MHz": 0.16}, "Se": {"Vzz_1e21_V_per_m2": 11.2, "asymmetry": 0.72}}}, "structure": {"cell": {"a": 6.268, "b": 14.301, "c": 6.261}, "sites": [["Cs", "4k", 0.25, 0.25, 0.2692], ["Ag", "2a", 0, 0, 0], ["Ag", "2c", 0.5, 0, 0.5], ["Zr", "2b", 0, 0.5, 0], ["Se", "8l", 0.2336, 0.3952, 0.768]], "relaxed_in": "r²SCAN+rVV10", "starting_structure": "a calculated one, made by putting other elements into a structure from the Materials Project or the Crystallography Open Database and relaxing it with the learned potential PET-OMat"}, "ground_state": {"method": "r²SCAN+rVV10", "program": "dft", "energy_above_hull_meV_per_atom": 0, "magnetic_order": "none"}, "run_times": {"this_property": ["r²SCAN+rVV10 single point with electric field gradients (9 atoms, 144 k-points): 59 s on 4 vCPUs (Intel Xeon)."]}}